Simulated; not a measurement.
{"material": "amorphous SiO₂/largely crystalline HfO₂ with an oxide layer of 50% Ba and 50% Y, at 3.6×10¹⁴ cations/cm²", "family": "thinner and thicker dipole layers between amorphous silica and largely crystalline hafnia", "design": {"dopant": "Y", "codopant": "Ba", "share": 50, "cations": 4}, "added_cations_1e14_per_cm2": {"Ba": 1.81, "Y": 1.81}, "method": "Learned potentials made this structure. NEP89 quenched the two films, and PET-MAD relaxed them, and then, with every mass set to 25 u, melted the middle of the stack at 5000 K, held it at 3200 K for 4.5 ps, cooled it to 1400 K in 9 ps and then to 100 K, and relaxed it. r²SCAN at 500 eV (PAW, Γ point, dipole correction) then relaxed it for up to 12 steps, towards 0.12 eV/Å. Atoms tagged 0 stayed where the potentials put them, and those tagged 2 moved as one body. The undoped stacks' and crystalline oxides' values were calculated beforehand in the DFT code, with the same PAW files. A threshold shift is the vacuum step of a blank, which is the same stack with a layer of HfO₂, less this stack's. The blank's layer has as many cations as this one. What HSE06 adds to the blank is taken from a blank with eight. No cell was tested for whether bonds still join the silica to the hafnia.", "check_against_measurements": "At this dose the method failed its check. With La, Al and Y, mean shifts from the blank were 0.165 V off, where predicting no shift gives 0.166, though the three came out in the measured order. From the stack with no layer, which wasn't the check's zero, they were 0.05 V off. The measured values were interpolated or scaled from other doses, and the other elements and quantities are unchecked at this one. No measured shift was compared for Ba. Measured with Y alone, in other stacks: −0.14 V for 0.1 nm of its oxide, and −0.22 V for 0.7 nm (Zheng et al., IEEE Transactions on Electron Devices, 2022).", "limits": "There is no silicon channel, gate metal or fixed charge, and the layer was put at the interface by hand. The potentials have no explicit long-range electrostatics. PET-MAD's energies favour large dipoles more than r²SCAN's do, so it probably exaggerates differences between layers. The slab's free faces can set its gap. The melt's height is fixed by an assumed volume for each oxide, which the added thickness mostly repeats.", "note": "This is one small glass. Its step scatters from glass to glass by 0.6 to 1.2 V, depending on the layer, so only the mean of many is a prediction. A state's shares are as the DFT code divides it among the atoms, and another division would give other shares.", "zero_of_the_shifts": "The blank only adds HfO₂ to HfO₂, which should shift nothing, yet its vacuum step lies 0.21 ± 0.05 V from that of the stack with no layer, for an unknown cause. So the zero of these shifts is unsure by about that much, and those from the blank were mostly more negative than the measured ones.", "threshold_shift_of_all_cells_V": {"mean": -0.535, "standard_error": 0.074, "cells": 128, "mean_from_the_stack_with_no_layer": -0.322}, "r2SCAN": {"vacuum_step_hafnia_less_silica_eV": 0.319, "slab_gap_eV": 4.138, "highest_filled_state_shares": {"O": 0.96, "Si": 0.0, "Hf": 0.04, "Y": 0.0, "Ba": 0.0}, "lowest_empty_state_shares": {"O": 0.71, "Si": 0.26, "Hf": 0.0, "Y": 0.0, "Ba": 0.02}, "threshold_shift_V": -2.399, "largest_force_left_eV_per_angstrom": 0.094, "dopants": {"Ba": {"effective_coordination_number": 5.68, "oxygen_bond_angstrom": 2.772, "share_of_its_oxygens_on_Si": 0.79, "share_of_its_oxygens_on_Hf": 0.29}, "Y": {"effective_coordination_number": 4.63, "oxygen_bond_angstrom": 2.215, "share_of_its_oxygens_on_Si": 0.8, "share_of_its_oxygens_on_Hf": 0.5}}, "Si_O_Si_bridges": 40, "oxygens_on_one_Si": 16, "O_O_bonds": 0}, "structure_from_the_learned_potentials": {"cell_angstrom": [10.5, 10.5, 28.0], "elements": "O O O O O Si O Si O O O O Si O Si O Si O Si O O O O Si O Si Si Si O Si O O O Si O Si Si O Si Si O O Si O O Si O Si O O O O O O O Si Si O O O O Si O O O O O O Si O O Si O Hf O O O O Hf Hf O O Hf O O Hf O O Hf O Hf O O O O O Hf O Hf O O O O O O O Hf O O O Hf Hf Hf O O Hf O Hf Hf O O O Hf Hf Hf O O O O O O Hf Hf Hf O O Hf O O O O O O Hf O Y O Ba Ba Y O O O", "tags": "000101110101011001100000000101101110000000101101110011000101111110111101122221211211221121212222121122221221211221121212221111222112111211111212111111111", "positions_angstrom": [[1.98, 3.914, 7.942], [7.871, 2.614, 8.06], [5.545, 5.747, 6.564], [5.151, 8.086, 10.426], [4.013, 0.08, 5.984], [1.272, 1.0, 12.349], [3.42, 4.956, 10.225], [3.101, 6.955, 13.142], [9.98, 6.447, 5.182], [6.73, 1.696, 10.807], [4.756, 4.007, 8.331], [4.848, 10.456, 11.39], [0.583, 4.335, 8.671], [7.182, 9.622, 9.791], [4.115, 9.032, 11.285], [0.914, 9.46, 8.921], [7.845, 2.907, 6.445], [1.997, 4.204, 12.3], [2.03, 10.448, 9.556], [8.814, 4.104, 5.923], [8.344, 1.584, 5.609], [6.611, 7.559, 8.241], [1.002, 4.284, 5.528], [5.262, 9.753, 6.6], [1.362, 9.98, 6.407], [8.335, 0.04, 6.132], [10.143, 5.045, 6.022], [7.683, 0.35, 10.792], [5.351, 8.254, 5.976], [3.731, 3.586, 15.715], [0.33, 2.191, 12.911], [2.798, 0.661, 8.235], [0.288, 5.046, 15.6], [9.186, 6.652, 13.178], [2.881, 1.151, 12.684], [9.176, 7.733, 5.82], [5.084, 4.227, 6.762], [10.095, 8.07, 7.117], [2.203, 3.553, 6.354], [0.196, 9.522, 7.472], [6.27, 3.27, 6.194], [4.989, 9.603, 8.187], [4.315, 1.406, 11.933], [9.394, 0.018, 7.387], [8.954, 0.996, 9.971], [4.54, 3.843, 9.962], [2.123, 1.965, 6.049], [2.106, 5.246, 11.118], [8.015, 10.353, 12.245], [5.914, 4.207, 10.793], [6.756, 10.362, 6.471], [8.835, 9.25, 5.203], [3.719, 8.494, 12.766], [7.716, 6.277, 12.54], [10.26, 2.956, 8.844], [2.582, 0.539, 6.636], [6.294, 7.138, 6.693], [2.878, 9.318, 10.315], [7.734, 7.048, 6.012], [2.441, 3.257, 14.831], [8.4, 3.6, 10.485], [7.072, 3.195, 11.385], [7.272, 3.332, 12.967], [2.241, 6.72, 11.75], [1.339, 0.898, 10.678], [10.331, 5.324, 7.625], [4.095, 2.413, 10.637], [0.82, 5.181, 10.034], [8.834, 2.48, 9.362], [5.333, 1.731, 13.095], [3.7, 4.014, 5.945], [5.952, 8.76, 9.192], [6.941, 2.43, 17.001], [1.793, 7.405, 21.29], [5.291, 0.722, 22.818], [0.043, 1.036, 20.992], [5.29, 3.529, 22.756], [8.759, 4.78, 18.111], [8.794, 2.155, 21.285], [5.299, 1.053, 17.579], [0.824, 10.204, 13.219], [1.791, 0.722, 22.813], [8.736, 1.179, 17.186], [3.824, 10.276, 17.942], [5.294, 8.782, 22.764], [5.294, 7.406, 21.295], [10.251, 2.415, 16.991], [1.807, 2.545, 19.18], [3.544, 10.071, 22.39], [7.512, 7.4, 16.954], [0.045, 10.073, 22.388], [3.48, 4.985, 16.522], [3.542, 1.037, 20.998], [8.793, 5.97, 22.815], [5.288, 5.969, 22.818], [7.047, 8.814, 20.813], [0.779, 3.917, 13.833], [0.043, 6.289, 20.996], [6.519, 1.973, 14.678], [1.621, 4.927, 18.221], [1.791, 5.969, 22.811], [3.542, 6.289, 20.995], [1.789, 3.529, 22.751], [7.042, 6.29, 21.003], [9.816, 10.06, 17.704], [3.536, 3.559, 20.801], [0.04, 4.818, 22.38], [6.942, 10.344, 17.945], [0.042, 8.809, 20.81], [7.697, 4.922, 15.364], [0.074, 3.534, 18.567], [3.539, 4.819, 22.382], [5.292, 2.155, 21.289], [8.803, 7.659, 19.235], [3.802, 2.575, 17.048], [7.044, 10.072, 22.394], [5.286, 4.717, 18.647], [1.792, 2.154, 21.282], [8.889, 6.029, 16.358], [1.796, 8.78, 22.759], [8.792, 3.531, 22.754], [0.038, 3.56, 20.797], [1.804, 6.206, 16.366], [3.401, 3.888, 18.606], [7.09, 8.439, 18.507], [5.292, 0.712, 15.581], [7.041, 3.563, 20.803], [7.043, 1.04, 21.004], [8.794, 8.781, 22.767], [2.162, 7.025, 14.455], [1.783, 7.832, 19.24], [7.041, 4.82, 22.387], [6.99, 3.741, 18.648], [3.562, 8.484, 18.604], [9.115, 7.378, 14.647], [8.798, 0.723, 22.815], [10.476, 8.479, 18.608], [5.385, 2.236, 19.204], [0.135, 7.204, 17.112], [5.326, 7.689, 19.098], [8.729, 2.308, 19.119], [3.552, 8.813, 20.808], [2.967, 7.848, 16.861], [8.794, 7.408, 21.296], [9.663, 7.895, 12.224], [6.288, 5.224, 13.799], [4.355, 6.014, 13.344], [8.777, 6.701, 10.199], [3.005, 9.906, 15.045], [9.314, 9.559, 13.702], [5.197, 3.563, 15.023], [8.243, 0.854, 15.192], [10.096, 5.329, 13.016]]}, "structure_after_r2SCAN": {"cell_angstrom": [10.5, 10.5, 28.0], "elements": "O O O O O Si O Si O O O O Si O Si O Si O Si O O O O Si O Si Si Si O Si O O O Si O Si Si O Si Si O O Si O O Si O Si O O O O O O O Si Si O O O O Si O O O O O O Si O O Si O Hf O O O O Hf Hf O O Hf O O Hf O O Hf O Hf O O O O O Hf O Hf O O O O O O O Hf O O O Hf Hf Hf O O Hf O Hf Hf O O O Hf Hf Hf O O O O O O Hf Hf Hf O O Hf O O O O O O Hf O Y O Ba Ba Y O O O", "tags": "000101110101011001100000000101101110000000101101110011000101111110111101122221211211221121212222121122221221211221121212221111222112111211111212111111111", "positions_angstrom": [[1.98, 3.914, 7.942], [7.871, 2.614, 8.06], [5.545, 5.747, 6.564], [5.171, 8.197, 10.456], [4.013, 0.08, 5.984], [1.251, 1.189, 12.261], [3.449, 5.129, 10.119], [3.105, 7.126, 12.994], [9.98, 6.447, 5.182], [6.734, 1.791, 10.637], [4.756, 4.007, 8.331], [4.838, 10.622, 11.348], [0.583, 4.335, 8.671], [7.207, 9.677, 9.712], [4.138, 9.184, 11.264], [0.914, 9.46, 8.921], [7.845, 2.907, 6.445], [2.073, 4.386, 12.21], [2.015, 10.487, 9.545], [8.814, 4.104, 5.923], [8.344, 1.584, 5.609], [6.611, 7.559, 8.241], [1.002, 4.284, 5.528], [5.262, 9.753, 6.6], [1.362, 9.98, 6.407], [8.335, 0.04, 6.132], [10.143, 5.045, 6.022], [7.643, 0.416, 10.729], [5.351, 8.254, 5.976], [3.784, 3.848, 15.446], [0.32, 2.42, 12.731], [2.798, 0.661, 8.235], [0.28, 5.26, 15.444], [9.258, 6.895, 12.914], [2.862, 1.328, 12.603], [9.176, 7.733, 5.82], [5.084, 4.227, 6.762], [10.095, 8.07, 7.117], [2.203, 3.553, 6.354], [0.196, 9.522, 7.472], [6.27, 3.27, 6.194], [4.989, 9.603, 8.187], [4.281, 1.588, 11.837], [9.394, 0.018, 7.387], [8.977, 1.031, 9.991], [4.514, 3.953, 9.936], [2.123, 1.965, 6.049], [2.141, 5.413, 11.021], [7.849, 10.449, 12.213], [5.871, 4.289, 10.804], [6.756, 10.362, 6.471], [8.835, 9.25, 5.203], [3.699, 8.685, 12.738], [7.824, 6.481, 12.231], [10.26, 2.956, 8.844], [2.582, 0.539, 6.636], [6.294, 7.138, 6.693], [2.894, 9.392, 10.293], [7.734, 7.048, 6.012], [2.459, 3.475, 14.632], [8.38, 3.692, 10.395], [7.062, 3.268, 11.292], [7.416, 3.464, 12.841], [2.266, 6.914, 11.58], [1.323, 0.988, 10.605], [10.331, 5.324, 7.625], [4.003, 2.521, 10.51], [0.841, 5.256, 9.97], [8.827, 2.51, 9.364], [5.351, 2.092, 12.861], [3.7, 4.014, 5.945], [5.97, 8.781, 9.186], [6.995, 2.705, 16.665], [1.844, 7.723, 20.956], [5.342, 1.04, 22.484], [0.094, 1.354, 20.658], [5.341, 3.847, 22.422], [8.794, 5.071, 17.832], [8.845, 2.473, 20.951], [5.366, 1.311, 17.275], [0.791, 10.434, 13.168], [1.842, 1.04, 22.479], [8.815, 1.458, 16.91], [3.889, 10.536, 17.614], [5.346, 9.1, 22.43], [5.345, 7.724, 20.96], [10.322, 2.689, 16.654], [1.855, 2.829, 18.835], [3.595, 10.389, 22.055], [7.539, 7.723, 16.633], [0.096, 10.391, 22.054], [3.497, 5.227, 16.272], [3.594, 1.355, 20.664], [8.845, 6.288, 22.481], [5.34, 6.287, 22.484], [7.098, 9.132, 20.479], [0.776, 4.135, 13.692], [0.094, 6.607, 20.662], [6.605, 2.252, 14.48], [1.671, 5.237, 17.995], [1.843, 6.287, 22.477], [3.594, 6.607, 20.661], [1.84, 3.848, 22.416], [7.094, 6.608, 20.668], [9.962, 10.361, 17.326], [3.588, 3.877, 20.466], [0.092, 5.136, 22.046], [7.032, 10.645, 17.648], [0.094, 9.128, 20.476], [7.703, 5.202, 15.09], [0.131, 3.825, 18.234], [3.59, 5.137, 22.048], [5.343, 2.473, 20.955], [8.848, 7.979, 18.903], [3.89, 2.826, 16.761], [7.095, 10.39, 22.06], [5.35, 5.017, 18.321], [1.843, 2.472, 20.948], [8.895, 6.299, 16.096], [1.847, 9.098, 22.425], [8.843, 3.849, 22.42], [0.089, 3.878, 20.463], [1.809, 6.457, 16.179], [3.468, 4.162, 18.302], [7.129, 8.739, 18.194], [5.354, 0.952, 15.291], [7.092, 3.881, 20.469], [7.094, 1.358, 20.67], [8.846, 9.1, 22.433], [2.108, 7.098, 14.243], [1.827, 8.122, 18.902], [7.092, 5.138, 22.053], [7.027, 4.028, 18.328], [3.616, 8.757, 18.294], [9.136, 7.602, 14.386], [8.849, 1.041, 22.481], [10.526, 8.789, 18.3], [5.445, 2.535, 18.874], [0.145, 7.507, 16.813], [5.377, 7.978, 18.768], [8.794, 2.588, 18.782], [3.603, 9.131, 20.474], [3.021, 8.103, 16.558], [8.845, 7.726, 20.961], [9.744, 8.166, 12.007], [6.349, 5.451, 13.469], [4.387, 6.216, 13.14], [9.062, 7.009, 9.954], [2.975, 10.233, 14.93], [9.281, 9.773, 13.616], [5.245, 3.853, 14.759], [8.313, 1.096, 14.942], [10.199, 5.589, 12.795]]}, "run_times": ["melt and quench of 2 cells with the learned potential PET-MAD, 64 runs (153 atoms): 1,870 to 5,090 s each on 4 vCPUs (AMD EPYC, Intel Xeon).", "r²SCAN relaxation, 128 runs (153 atoms): 103 to 1,250 s each on 16 vCPUs (AMD EPYC, Intel Xeon).", "HSE06 single point, 4 runs (153 atoms): 381 to 768 s each on 16 vCPUs (AMD EPYC, Intel Xeon)."]}